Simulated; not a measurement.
{"material": "TiN(001) on VC(001) (rock salt structure)", "family": "metal films on conducting carbides and nitrides", "design": {"metal": "TiN(001)", "substrate": "VC(001)"}, "interface": "TiN(001) on VC(001) (rock salt structure)", "metal_structure": "rock salt", "model": "A clean film on a clean face, at 0 K. It is strained to a common cell with at least six of its atoms to a layer, and never to a smaller one or a multiple of that, even where the two lattices match, so it usually meets the face at many different sites. The work of adhesion is the work to part them, or twice the metal's surface energy if that is less. The contact angle follows from it by the Young–Dupré equation.", "method": "r²SCAN+rVV10 with PAW at 450 eV, in the DFT code. The learned potential PET-MAD searched for the face's reconstruction and the film's placing, and DFT relaxed the lowest that it found, with the ceramic's lower half held and the film's outer layers rigid. There is no dipole correction. Each material's crystal and surface energy, and an insulator's band edges, were calculated once beforehand, and aren't among this design's timed runs.", "check_against_measurements": {"summary": "The work of adhesion was compared with published wetting, mostly read at second hand (Samsonov 1980, Xiao 1996, Nicholas 1998, Frage 2002, and others). Nearly all is of liquid drops, whose works were divided by 0.78, the median ratio of the liquids' measured tensions to the calculated surface energies. Only six pairs on these crystals were scored, too few for a verdict. Changes between Ag, Cu, Co and Ni on TiN were 0.89 J/m² off, against 1.68 for predicting none. The one change of substrate was 2.7 J/m² off, against a single doubtful angle for Co on ZrN, so the least change is supported only for a change of metal. On TiN and TiC, Ag, Cu, Co and Sn came out 0.5 to 1.2 J/m² too high. Pairs that reacted in the laboratory or were disputed were left out, though some are allowed here, such as Co on TiC. The angle was not scored, and the height is unchecked. Those six are all on the rock salt structure. Two that were found later, Cu on Mo₂C and Ag on Ti₂SnC, were missed by 0.1 and 0.2 J/m². The second was calculated to wet fully, so its value is just twice silver's surface energy. The other structures are unchecked, as are films of Sb, Bi and compounds.", "properties": {"work of adhesion": {"bar": "missed, with an error in a change of 1.30 J/m² where at most 0.45 was allowed, on 4 independent changes where 8 were needed", "least_change_taken_as_resolved": "1.5 J/m²"}}}, "warnings": ["The film is perfectly ordered, and none of its elements is let gather at a face. Its contact angle is only formal."], "work_of_adhesion_J_per_m2": 1.49, "work_to_part_J_per_m2": 1.49, "work_to_part_before_sides_relax_J_per_m2": 2.32, "work_to_part_by_PET_MAD_J_per_m2": 0.66, "given_back_as_sides_relax_J_per_m2": {"film": 0.77, "ceramic": 0.06}, "contact_angle_degrees": 100, "metal_surface_energy_J_per_m2": 1.78, "ceramic_surface_energy_mean_of_both_faces_J_per_m2": 1.71, "first_layer_above_highest_ceramic_atom_angstrom": 2.48, "first_layer_to_nearest_ceramic_atom": {"N–C": {"least_angstrom": 2.83, "mean_angstrom": 2.92, "film_atoms": 5, "film_atoms_near_the_least": 4, "near_means_within_angstrom": 0.35}, "N–V": {"least_angstrom": 2.63, "mean_angstrom": 3.05, "film_atoms": 5, "film_atoms_near_the_least": 1, "near_means_within_angstrom": 0.35}, "Ti–C": {"least_angstrom": 2.11, "mean_angstrom": 2.72, "film_atoms": 5, "film_atoms_near_the_least": 1, "near_means_within_angstrom": 0.35}, "Ti–V": {"least_angstrom": 2.92, "mean_angstrom": 2.98, "film_atoms": 5, "film_atoms_near_the_least": 5, "near_means_within_angstrom": 0.35}}, "in_the_top_angstrom_of_a_cell_of_the_bare_face": "1 C and 1 V", "area_angstrom2": 42.8, "film_principal_strains": [-0.0206, -0.0206], "angle_as_laid_between_film_shortest_in_plane_bond_and_face_shortest_repeat_degrees": 8.1, "k_mesh": [4, 4, 1], "structure_relaxed_by_PET_MAD": {"cell_angstrom": [[2.926, 5.852, 0.0], [-5.852, 2.926, 0.0], [0.0, 0.0, 26.467]], "elements": ["C", "C", "C", "C", "C", "V", "V", "V", "V", "V", "C", "C", "C", "C", "C", "V", "V", "V", "V", "V", "C", "C", "C", "C", "C", "V", "V", "V", "V", "V", "C", "C", "C", "C", "C", "V", "V", "V", "V", "V", "Ti", "Ti", "Ti", "Ti", "Ti", "N", "N", "N", "N", "N", "Ti", "Ti", "Ti", "Ti", "Ti", "N", "N", "N", "N", "N", "Ti", "Ti", "Ti", "Ti", "Ti", "N", "N", "N", "N", "N", "Ti", "Ti", "Ti", "Ti", "Ti", "N", "N", "N", "N", "N"], "positions_angstrom": [[-1.464, 4.389, 5.5], [-1.464, 7.315, 5.5], [-4.39, 4.389, 5.5], [1.462, 4.389, 5.5], [-1.464, 1.463, 5.5], [-2.927, 2.926, 5.676], [-2.927, 5.852, 5.676], [2.926, 5.852, 5.676], [-0.0, 2.926, 5.676], [-0.0, 5.852, 5.676], [-2.926, 2.926, 7.616], [-2.926, 5.852, 7.616], [0.0, 0.0, 7.616], [0.0, 2.926, 7.616], [0.0, 5.852, 7.616], [-1.463, 4.389, 7.616], [-1.463, 7.316, 7.616], [-4.389, 4.389, 7.616], [1.463, 4.389, 7.616], [-1.463, 1.463, 7.616], [-1.467, 4.387, 9.688], [-1.463, 7.319, 9.688], [-4.388, 4.389, 9.688], [1.461, 4.39, 9.69], [-1.467, 1.464, 9.688], [-2.93, 2.927, 9.671], [-2.934, 5.865, 9.641], [-0.009, -0.007, 9.641], [0.004, 2.938, 9.64], [0.003, 5.85, 9.641], [-2.931, 2.932, 11.972], [-2.92, 5.872, 11.838], [2.906, 5.864, 11.836], [0.012, 2.918, 11.844], [-0.013, 5.839, 11.845], [-1.436, 4.416, 11.604], [-1.496, 7.295, 11.606], [-4.417, 4.421, 11.604], [1.46, 4.386, 11.652], [-1.442, 1.432, 11.604], [2.312, 10.564, 14.613], [-0.022, 8.805, 14.079], [-2.366, 7.055, 14.615], [-1.781, 11.148, 14.609], [1.727, 6.467, 14.618], [1.991, 8.516, 14.614], [-0.321, 6.792, 14.612], [0.269, 10.828, 14.614], [-2.044, 9.104, 14.612], [1.437, 4.42, 14.542], [1.435, 4.421, 16.711], [1.998, 8.518, 16.708], [-0.32, 6.786, 16.709], [0.263, 10.836, 16.71], [-2.053, 9.102, 16.708], [2.313, 10.567, 16.674], [-0.026, 8.811, 16.738], [-2.367, 7.053, 16.674], [-1.784, 11.151, 16.672], [1.731, 6.47, 16.675], [2.314, 10.569, 18.855], [-0.027, 8.813, 18.855], [-2.368, 7.057, 18.855], [-1.782, 11.154, 18.855], [1.729, 6.472, 18.855], [2.022, 8.52, 18.855], [-0.319, 6.764, 18.855], [0.266, 10.861, 18.855], [-2.075, 9.106, 18.855], [1.436, 4.424, 18.855], [1.436, 4.424, 20.967], [2.022, 8.52, 20.967], [-0.319, 6.764, 20.967], [0.266, 10.861, 20.967], [-2.075, 9.106, 20.967], [2.314, 10.569, 20.967], [-0.027, 8.813, 20.967], [-2.368, 7.057, 20.967], [-1.782, 11.154, 20.967], [1.729, 6.472, 20.967]]}, "structure_relaxed_by_DFT": {"cell_angstrom": [[2.926, 5.852, 0.0], [-5.852, 2.926, 0.0], [0.0, 0.0, 26.467]], "elements": ["C", "C", "C", "C", "C", "V", "V", "V", "V", "V", "C", "C", "C", "C", "C", "V", "V", "V", "V", "V", "C", "C", "C", "C", "C", "V", "V", "V", "V", "V", "C", "C", "C", "C", "C", "V", "V", "V", "V", "V", "Ti", "Ti", "Ti", "Ti", "Ti", "N", "N", "N", "N", "N", "Ti", "Ti", "Ti", "Ti", "Ti", "N", "N", "N", "N", "N", "Ti", "Ti", "Ti", "Ti", "Ti", "N", "N", "N", "N", "N", "Ti", "Ti", "Ti", "Ti", "Ti", "N", "N", "N", "N", "N"], "positions_angstrom": [[-1.464, 4.389, 5.5], [-1.464, 7.315, 5.5], [-4.39, 4.389, 5.5], [1.462, 4.389, 5.5], [-1.464, 1.463, 5.5], [-2.927, 2.926, 5.676], [-2.927, 5.852, 5.676], [2.926, 5.852, 5.676], [-0.0, 2.926, 5.676], [-0.0, 5.852, 5.676], [-2.926, 2.926, 7.616], [-2.926, 5.852, 7.616], [0.0, 0.0, 7.616], [0.0, 2.926, 7.616], [0.0, 5.852, 7.616], [-1.463, 4.389, 7.616], [-1.463, 7.316, 7.616], [-4.389, 4.389, 7.616], [1.463, 4.389, 7.616], [-1.463, 1.463, 7.616], [-1.457, 4.391, 9.69], [-1.469, 7.318, 9.692], [-4.389, 4.396, 9.69], [1.464, 4.391, 9.724], [-1.464, 1.46, 9.691], [-2.925, 2.929, 9.627], [-2.936, 5.858, 9.633], [-0.006, -0.005, 9.632], [0.006, 2.935, 9.632], [0.01, 5.849, 9.632], [-2.927, 2.93, 11.892], [-2.911, 5.88, 11.802], [2.902, 5.87, 11.803], [0.026, 2.914, 11.807], [-0.015, 5.831, 11.807], [-1.45, 4.4, 11.603], [-1.476, 7.311, 11.604], [-4.397, 4.406, 11.603], [1.464, 4.392, 11.707], [-1.457, 1.454, 11.604], [2.338, 10.555, 14.38], [-0.012, 8.798, 14.005], [-2.366, 7.044, 14.384], [-1.77, 11.149, 14.378], [1.741, 6.445, 14.386], [2.02, 8.512, 14.472], [-0.301, 6.765, 14.47], [0.273, 10.832, 14.472], [-2.047, 9.085, 14.47], [1.449, 4.408, 14.334], [1.448, 4.409, 16.527], [2.011, 8.502, 16.514], [-0.312, 6.773, 16.515], [0.282, 10.825, 16.515], [-2.041, 9.097, 16.515], [2.328, 10.559, 16.497], [-0.015, 8.799, 16.538], [-2.358, 7.04, 16.497], [-1.774, 11.142, 16.496], [1.745, 6.456, 16.498], [2.326, 10.556, 18.67], [-0.015, 8.8, 18.67], [-2.356, 7.044, 18.67], [-1.771, 11.141, 18.67], [1.741, 6.459, 18.67], [2.033, 8.507, 18.671], [-0.308, 6.752, 18.671], [0.278, 10.848, 18.671], [-2.064, 9.093, 18.671], [1.448, 4.411, 18.671], [1.448, 4.411, 20.783], [2.033, 8.507, 20.783], [-0.308, 6.752, 20.783], [0.278, 10.848, 20.783], [-2.064, 9.093, 20.783], [2.326, 10.556, 20.783], [-0.015, 8.8, 20.783], [-2.356, 7.044, 20.783], [-1.771, 11.141, 20.783], [1.741, 6.459, 20.783]]}, "run_times": ["search of a film's placings with PET-MAD (80 atoms): 53 s on 16 vCPUs (AMD EPYC).", "r²SCAN+rVV10 relaxation of a slab, 5 runs (40 to 80 atoms): 29 to 243 s each on 16 vCPUs (AMD EPYC)."]}